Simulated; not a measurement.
{"series": "Guests making the same hops into vacancies of amorphous Zr₆₁Ni₃₉: hop 2, between sites of Ni", "what_changes": "the guest", "about": "These values are gathered from the members' own records, and the series may have further members that aren't given here. A pair of members is compared in the methods that have both. The methods disagree on it if two put it in opposite orders, each by more than any stated margin, and it's otherwise too close to tell if one is within that margin. Signs are counted likewise. A percentage is null where the mean size is within the margin. Agreement between methods doesn't show that they're right.", "quantities": [{"quantity": "the energy of putting the guest on that site, against both elements, in eV", "methods_and_checks": ["Plane-wave PAW DFT, on paths that a learned potential proposed, in cells of 100 to 120 atoms that learned potentials quenched. The other methods are single points on them, and PBEsol's and RPBE's are scaled to their own volumes. This missed its check. In 14 cases in glasses of metals alone, changes between guests in the main method's mean activation over the host's own atom were set against those in measured activation energies of diffusion (Hahn et al., 1987; Dörner and Mehrer, 1991; Sharma et al., 1994; Faupel et al., 2003). They were off by a mean of 0.28 eV, or 99% of their measured size, and 3 of the 6 over 0.3 eV had the right sign. No barrier, binding, substitution energy or vacancy's energy was checked by itself. Sites differ, and one guest's barriers in one host scatter by a median 60% of their mean."], "members": [{"member": "Al", "r²SCAN": -0.16, "PBEsol": 0.11, "RPBE": 0.02}, {"member": "Cu", "r²SCAN": 0.41, "PBEsol": 0.48, "RPBE": 0.48}, {"member": "Sb", "r²SCAN": -0.48, "PBEsol": -0.2, "RPBE": -0.08}, {"member": "Au", "r²SCAN": -0.23, "PBEsol": -0.11, "RPBE": -0.05}], "agreement": {"margin": 0.05, "all methods": {"on_each_member's_sign": {"agree": 2, "disagree": 1, "too_close_to_tell": 1}, "on_each_pair's_order": {"agree": 5, "disagree": 0, "too_close_to_tell": 1}}, "PBEsol against r²SCAN": {"on_each_member's_sign": {"agree": 3, "disagree": 1}, "on_each_pair's_order": {"agree": 6, "disagree": 0}, "mean_difference": 0.185, "mean_absolute_difference_as_percent_of_the_mean_size": 57.8, "mean_absolute_difference_in_changes_between_members_as_percent_of_their_mean_size": 28.5}, "RPBE against r²SCAN": {"on_each_member's_sign": {"agree": 2, "disagree": 0, "too_close_to_tell": 2}, "on_each_pair's_order": {"agree": 5, "disagree": 0, "too_close_to_tell": 1}, "mean_difference": 0.207, "mean_absolute_difference_as_percent_of_the_mean_size": 64.8, "mean_absolute_difference_in_changes_between_members_as_percent_of_their_mean_size": 36.1}}}, {"quantity": "the guest's binding to the vacancy, positive where they attract, in eV", "methods_and_checks": ["Plane-wave PAW DFT, on paths that a learned potential proposed, in cells of 100 to 120 atoms that learned potentials quenched. The other methods are single points on them, and PBEsol's and RPBE's are scaled to their own volumes. This missed its check. In 14 cases in glasses of metals alone, changes between guests in the main method's mean activation over the host's own atom were set against those in measured activation energies of diffusion (Hahn et al., 1987; Dörner and Mehrer, 1991; Sharma et al., 1994; Faupel et al., 2003). They were off by a mean of 0.28 eV, or 99% of their measured size, and 3 of the 6 over 0.3 eV had the right sign. No barrier, binding, substitution energy or vacancy's energy was checked by itself. Sites differ, and one guest's barriers in one host scatter by a median 60% of their mean."], "members": [{"member": "Al", "note": "Its record lists a doubt.", "r²SCAN": -0.06, "PBEsol": -0.03, "RPBE": 0.02}, {"member": "Cu", "r²SCAN": -0.11, "PBEsol": -0.09, "RPBE": -0.09}, {"member": "Sb", "note": "Its record lists a doubt.", "r²SCAN": 0.22, "PBEsol": 0.19, "RPBE": 0.26}, {"member": "Au", "note": "The pair falls from its start with hardly any barrier, so that is no resting place."}], "agreement": {"margin": 0.05, "all methods": {"on_each_member's_sign": {"agree": 2, "disagree": 0, "too_close_to_tell": 1}, "on_each_pair's_order": {"agree": 2, "disagree": 0, "too_close_to_tell": 1}}, "PBEsol against r²SCAN": {"on_each_member's_sign": {"agree": 2, "disagree": 0, "too_close_to_tell": 1}, "on_each_pair's_order": {"agree": 2, "disagree": 0, "too_close_to_tell": 1}, "mean_difference": 0.00667, "mean_absolute_difference_as_percent_of_the_mean_size": 20.5, "mean_absolute_difference_in_changes_between_members_as_percent_of_their_mean_size": 18.2}, "RPBE against r²SCAN": {"on_each_member's_sign": {"agree": 2, "disagree": 0, "too_close_to_tell": 1}, "on_each_pair's_order": {"agree": 2, "disagree": 0, "too_close_to_tell": 1}, "mean_difference": 0.0467, "mean_absolute_difference_as_percent_of_the_mean_size": 35.9, "mean_absolute_difference_in_changes_between_members_as_percent_of_their_mean_size": 18.2}}}, {"quantity": "the hop's barrier, in eV", "methods_and_checks": ["Plane-wave PAW DFT, on paths that a learned potential proposed, in cells of 100 to 120 atoms that learned potentials quenched. The other methods are single points on them, and PBEsol's and RPBE's are scaled to their own volumes. This missed its check. In 14 cases in glasses of metals alone, changes between guests in the main method's mean activation over the host's own atom were set against those in measured activation energies of diffusion (Hahn et al., 1987; Dörner and Mehrer, 1991; Sharma et al., 1994; Faupel et al., 2003). They were off by a mean of 0.28 eV, or 99% of their measured size, and 3 of the 6 over 0.3 eV had the right sign. No barrier, binding, substitution energy or vacancy's energy was checked by itself. Sites differ, and one guest's barriers in one host scatter by a median 60% of their mean."], "members": [{"member": "Al", "note": "Its record lists a doubt.", "r²SCAN": 0.09, "PBEsol": 0.14, "RPBE": 0.14}, {"member": "Cu", "r²SCAN": 0.07, "PBEsol": 0.17, "RPBE": 0.06}, {"member": "Sb", "note": "Its record lists a doubt.", "r²SCAN": 0.2, "PBEsol": 0.1, "RPBE": 0.1}, {"member": "Au", "note": "The guest hardly rests at its start, as its path rises by under 0.05 eV, on the band or in the single points."}], "agreement": {"margin": 0.05, "all methods": {"on_each_member's_sign": {"agree": 3, "disagree": 0}, "on_each_pair's_order": {"agree": 0, "disagree": 1, "too_close_to_tell": 2}}, "PBEsol against r²SCAN": {"on_each_member's_sign": {"agree": 3, "disagree": 0}, "on_each_pair's_order": {"agree": 0, "disagree": 1, "too_close_to_tell": 2}, "mean_difference": 0.0167, "mean_absolute_difference_as_percent_of_the_mean_size": 69.4, "mean_absolute_difference_in_changes_between_members_as_percent_of_their_mean_size": 153.8}, "RPBE against r²SCAN": {"on_each_member's_sign": {"agree": 3, "disagree": 0}, "on_each_pair's_order": {"agree": 0, "disagree": 0, "too_close_to_tell": 3}, "mean_difference": -0.02, "mean_absolute_difference_as_percent_of_the_mean_size": 44.4, "mean_absolute_difference_in_changes_between_members_as_percent_of_their_mean_size": 115.4}}}, {"quantity": "the energy of forming the vacancy beside the guest and making the hop, over that for the host's own atom, in eV", "methods_and_checks": ["Plane-wave PAW DFT, on paths that a learned potential proposed, in cells of 100 to 120 atoms that learned potentials quenched. The other methods are single points on them, and PBEsol's and RPBE's are scaled to their own volumes. This missed its check. In 14 cases in glasses of metals alone, changes between guests in the main method's mean activation over the host's own atom were set against those in measured activation energies of diffusion (Hahn et al., 1987; Dörner and Mehrer, 1991; Sharma et al., 1994; Faupel et al., 2003). They were off by a mean of 0.28 eV, or 99% of their measured size, and 3 of the 6 over 0.3 eV had the right sign. No barrier, binding, substitution energy or vacancy's energy was checked by itself. Sites differ, and one guest's barriers in one host scatter by a median 60% of their mean."], "members": [{"member": "Al", "note": "Its record lists a doubt.", "r²SCAN": -0.04, "PBEsol": -0.02, "RPBE": 0.0}, {"member": "Cu", "r²SCAN": -0.01, "PBEsol": 0.07, "RPBE": 0.03}, {"member": "Sb", "note": "Its record lists a doubt.", "r²SCAN": -0.22, "PBEsol": -0.27, "RPBE": -0.28}, {"member": "Au", "note": "The guest hardly rests at its start, as its path rises by under 0.05 eV, on the band or in the single points."}], "agreement": {"margin": 0.05, "all methods": {"on_each_member's_sign": {"agree": 1, "disagree": 0, "too_close_to_tell": 2}, "on_each_pair's_order": {"agree": 2, "disagree": 0, "too_close_to_tell": 1}}, "PBEsol against r²SCAN": {"on_each_member's_sign": {"agree": 1, "disagree": 0, "too_close_to_tell": 2}, "on_each_pair's_order": {"agree": 2, "disagree": 0, "too_close_to_tell": 1}, "mean_difference": 0.0167, "mean_absolute_difference_as_percent_of_the_mean_size": 55.6, "mean_absolute_difference_in_changes_between_members_as_percent_of_their_mean_size": 61.9}, "RPBE against r²SCAN": {"on_each_member's_sign": {"agree": 1, "disagree": 0, "too_close_to_tell": 2}, "on_each_pair's_order": {"agree": 2, "disagree": 0, "too_close_to_tell": 1}, "mean_difference": 0.00667, "mean_absolute_difference_as_percent_of_the_mean_size": 51.9, "mean_absolute_difference_in_changes_between_members_as_percent_of_their_mean_size": 47.6}}}]}